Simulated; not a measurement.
{"formula": "Hf3Ni4Ge4", "space_group": "Immm", "property": "vacancy", "of": {"defect": "Ge vacancy", "site": ["Ge", "4h", 0, 0.2001, 0.5], "ends_as": "Ni on Ge's site, 4.5 Å from a vacancy of Ni", "charge": 0}, "method": {"name": "r²SCAN supercell, relaxed in a fixed cell", "program": "dft", "known_error": "In 25 pure metals the vacancy's energy was 0.3 eV from the measured one on average and up to 1.1 eV off; no alloy or metallic compound was checked, and of magnetic compounds only two oxides, whose O vacancies were 0.3 and 0.9 eV too high."}, "notes": ["It is in a supercell of 55 atoms that repeats every 9.3 Å.", "In the compound the chemical potential of Ge is at most its element's, and wherever it is lower, the vacancy costs less by as much.", "An element's sites are numbered in the order in which the structure lists them.", "The values leave out spin–orbit coupling."], "values": {"formation_energy_with_its_atom_put_in_its_element_eV": 2.43, "the_same_with_no_atom_moved_eV": 3.41, "element_as": "Ge (space group Fd-3m)", "change_of_net_moment_muB": 0.0}, "structure": {"cell": {"a": 3.89, "b": 6.471, "c": 12.825}, "sites": [["Hf", "2a", 0, 0, 0], ["Hf", "4j", 0.5, 0, 0.3718], ["Ni", "8l", 0, 0.3001, 0.3228], ["Ge", "4h", 0, 0.2001, 0.5], ["Ge", "4i", 0, 0, 0.2132]], "relaxed_in": "r²SCAN", "starting_structure": "a calculated one from the Materials Project"}, "ground_state": {"method": "r²SCAN", "program": "dft", "energy_above_hull_meV_per_atom": 17, "magnetic_order": "none"}, "notes_on_the_results": {"notes": ["Of the sites that DFT relaxed, the cheapest is Ge1.", "Relaxing moves the nearest atoms: 2 Ni by 0.06 Å outwards on average; 1 Ge by 0.09 Å inwards; 2 Hf by 0.21 Å inwards on average. One Ni atom moves into the empty site and leaves its own, so the defect is an antisite, 4.5 Å from a vacancy of Ni. The distances that shorten by 0.4 Å or more, to under 3.6 Å, are 1 Hf–Ni from 3.26 to 2.60 Å, 1 Hf–Ni from 6.39 to 2.60 Å, 1 Hf–Ni from 6.18 to 2.72 Å, 1 Hf–Ni from 7.29 to 2.72 Å, 1 Hf–Ni from 4.78 to 2.75 Å, 1 Ni–Ni from 3.89 to 2.45 Å and 2 more, which may include new bonds.", "A learned potential (PET-OMat) gave DFT its first guesses. It also pushed the atoms around this vacancy to look for other minima, and the lowest that it reached in that way led DFT to a higher form. The potential also relaxed nearby atoms of other elements into the empty site. Only its lowest result was a further starting structure for DFT, with one Ni moved in from 4.6 Å away, though the nearest Ni lies at 2.4 Å. That led to the lowest form. A form with the site still empty could persist behind a barrier, which wasn't calculated. Such a starting structure might lower another site too. Such a search can miss a still lower form. Also relaxed: Ge2, 0.18 eV higher (its largest move is Hf's 1.24 Å and its shortest new contact is Hf–Ni at 2.56 Å); Ge1 from its first guess, 0.76 eV higher (its largest move is Ge's 0.14 Å); Ge1 from a pushed guess, 0.96 eV higher (its largest move is Ni's 0.80 Å and its shortest new contact is Hf–Ni at 2.74 Å). Part of that comparison is only on the relaxation's coarser k-points."]}, "run_times": {"this_property": ["The learned potential PET-OMat, relaxations of a supercell with a vacancy (54 atoms, 2 defect positions): 38 s on 16 vCPUs (Intel Xeon).", "r²SCAN relaxation in a fixed cell, 4 runs (54 atoms, 18 k-points): from 86 s (6 steps) to 2.7 min (9 steps) on 16 vCPUs (Intel Xeon), summing to 8.4 min.", "r²SCAN single point, 11 runs: from 38 s (54 atoms, 18 k-points) to 4.1 min (54 atoms, 18 k-points, spin-polarised) on 16 vCPUs (Intel Xeon), summing to 23 min.", "r²SCAN single point (11 atoms, 90 k-points): 22 s on 4 vCPUs (Intel Xeon).", "r²SCAN relaxation in a fixed cell, 2 runs (18 k-points): 1.9 min (54 atoms, 5 steps) and 3.0 min (55 atoms, 4 steps) on 16 vCPUs (Intel Xeon).", "r²SCAN single point, 4 runs (54 atoms): from 3.0 min (18 k-points, spin-polarised) to 32 min (192 k-points) on 16 vCPUs (Intel Xeon), summing to 50 min.", "Together these used 23 vCPU-hours.", "Its runs, timed or not, include those on the perfect crystal, but not any shared ones behind its element's energy.", "Besides those, the learned potential PET-OMat, relaxations with an atom of another element moved into the empty site: 6 min on 16 vCPUs (AMD EPYC), for 64 vacancies at once."]}}